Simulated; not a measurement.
{"material": "Ca₂N on 6H-SiC(000-1)", "family": "contacts to silicon carbide", "design": {"semiconductor": "6H-SiC", "face": "(000-1)", "contact": "Ca2N"}, "name": "Ca₂N on 6H-SiC(000-1)", "semiconductor": "6H-SiC", "semiconductor_face": "(000-1)", "contact": "Ca2N", "contact_structure": "relaxed from COD 2200084", "contact_space_group": "R-3m", "spin": "none, so any magnetic order is left out", "terminating_element": null, "segregated_element": null, "method": "Periodic cells of alternating semiconductor and contact, each with two interfaces and its own orientation of the contact, which takes the strain. The learned potential PET-MAD chose each cell's endings and arrangement. Our DFT code then relaxed all but the semiconductor's middle in r²SCAN (PAW, 480 eV). A barrier joins r²SCAN's Fermi level to the bulk's HSE06 band edges through the electrostatic potential in that middle, with spin–orbit coupling in the valence edge. It is the named face's, and the interface energy is the mean of that face's and the opposite one's. The interface energy is against the bulk semiconductor and the strained contact, whose strain energy is the learned potential's, at the chemical potentials given, which are in the middle of any range that is left free, and against the pure element for any added atoms. That with no reservoir has each cell at the potentials that favour it least, of those that the two crystals allow. A relaxation has settled once its forces are under 0.12 eV/Å and the next step promises under 0.03 eV, or once they are under 0.35 eV/Å and two steps have gained under 0.03 eV.", "check_against_measurements": {"summary": "This method failed its comparison with measurements on such contacts. Against 8 published barriers of cleanly laid or reacted contacts on bare 6H-SiC, it was 0.39 eV off (root mean square), and 0.18 eV too high on average. Seven more, on oxygen-covered 3C-SiC, were 0.71 eV too low. Over all 15, the difference between two contacts was 0.51 eV off, which is worse than the 0.41 eV of predicting none, and had the right sign in only 12 of 23 pairs that differ by 0.2 eV or more. Most compounds, and interface energies, are unchecked. The calculated gaps are 0.11 to 0.14 eV under the measured ones in Hara's thesis (Kyoto University). So these values are this method's, and aren't known to be a real contact's.", "properties": {}}, "notes": ["with one cell, the barrier is that of the arrangement found, and another search could give a different one", "on this polar face the barrier is rough, as the potential's slope in the semiconductor's middle is followed in a straight line to the face", "every interface is clean and at 0 K; the search lets the outer 3 to 4 Å of each crystal mix, which for a reactive metal can take up most or all of the contact, as that may be only 11 Å thick", "the search is short and can miss the lowest arrangement, and the barriers have no image lowering or band bending", "the k-mesh is shifted to leave out the zone's centre, so states at a band's very edge aren't sampled; a negative barrier means that the Fermi level lies in the band, and its size is rough", "VASP supplied the band edges' small steps from the k-mesh to the true extrema, and the spin–orbit shift", "the search could add or remove outer atoms, so the element that meets the contact needn't be the one that usually ends this face"], "caution": "Some of these results are doubtful; see the notes after them.", "electron_barrier_eV": 2.68, "hole_barrier_eV": 0.23, "hse06_band_gap_eV": 2.91, "interface_energy_J_per_m2": 1.09, "interface_energy_with_no_reservoir_J_per_m2": 2.01, "values_are": "means over the cells", "cells_without_a_result": 0, "barrier_standard_error_eV": 0.27, "barrier_standard_error_is": "from the 0.27 eV by which such a contact's cells usually scatter", "chemical_potentials_against_the_elements_eV": {"Si": -0.36, "C": -0.36, "Ca": -0.67, "N": -1.35}, "cells": [{"contact_face": "(0001)", "contact_strains_percent": [-1.1, -1.1], "area_angstrom2": 32.8, "formula": "C32Ca12N8Si35", "electron_barrier_eV": 2.68, "hole_barrier_eV": 0.23, "interface_energy_J_per_m2": 1.09, "rough_electron_barrier_at_the_opposite_face_eV": 1.22, "k_mesh": [6, 6, 1], "largest_force_eV_per_angstrom": 0.097, "relaxation_settled": true, "thickest_mixed_layer_angstrom": 0.0, "contact_atoms": 20, "contact_atoms_over_3.6_angstrom_from_the_semiconductors": 9, "structure_from_the_learned_potential": {"lattice_angstrom": [[6.153, 0.0, 0.0], [3.077, 5.329, 0.0], [-1.019, 1.873, 35.563]], "species": ["Ca", "Ca", "Ca", "N", "N", "C", "Si", "Si", "Si", "Si", "C", "C", "C", "Si", "Si", "Si", "Si", "C", "C", "C", "C", "Si", "Si", "Si", "Si", "C", "C", "C", "C", "Si", "Si", "Si", "Si", "C", "C", "C", "C", "Si", "Si", "Si", "Si", "C", "C", "C", "C", "Si", "Si", "Si", "Si", "C", "C", "C", "C", "Si", "Si", "Si", "Si", "C", "C", "C", "C", "Si", "Si", "Si", "Si", "C", "C", "C", "C", "Si", "Si", "Si", "Ca", "N", "N", "N", "Ca", "Ca", "Ca", "Ca", "Ca", "N", "N", "N", "Ca", "Ca", "Ca"], "cartesian_positions_angstrom": [[5.045, 1.721, -13.357], [2.047, 3.458, -13.299], [5.11, 5.195, -12.836], [3.111, 1.773, -12.219], [5.938, 0.075, -11.981], [6.429, 3.382, -11.247], [6.352, 1.388, -10.681], [8.122, 4.508, -10.64], [3.227, 1.72, -10.503], [5.129, 4.116, -9.941], [1.753, 0.732, -9.826], [3.293, 3.458, -9.779], [4.746, 0.845, -9.764], [1.571, 0.888, -7.915], [3.087, 3.526, -7.893], [4.656, 0.875, -7.873], [6.058, 3.609, -7.833], [7.652, 2.683, -7.33], [3.112, 5.312, -7.271], [3.097, 0.044, -7.208], [4.59, 2.633, -7.198], [0.014, -0.005, -5.361], [1.525, 2.672, -5.379], [6.162, 5.343, -5.334], [4.609, 2.654, -5.329], [4.63, 0.881, -4.709], [6.15, 3.557, -4.723], [1.539, 0.899, -4.728], [3.067, 3.549, -4.728], [4.615, 0.888, -2.831], [6.153, 3.553, -2.831], [1.538, 0.888, -2.831], [3.077, 3.553, -2.831], [3.077, 1.776, -2.204], [4.615, 4.441, -2.204], [6.153, 1.776, -2.204], [7.692, 4.441, -2.204], [3.077, 1.776, -0.317], [4.615, 4.441, -0.317], [6.153, 1.776, -0.317], [7.692, 4.441, -0.317], [0.0, 0.0, 0.307], [1.538, 2.664, 0.307], [6.153, 5.329, 0.307], [4.615, 2.664, 0.307], [0.0, 0.0, 2.2], [1.538, 2.664, 2.2], [6.153, 5.329, 2.2], [4.615, 2.664, 2.2], [3.077, 1.776, 2.831], [4.615, 4.441, 2.831], [6.153, 1.776, 2.831], [7.692, 4.441, 2.831], [3.074, 1.771, 4.727], [4.616, 4.445, 4.731], [6.153, 1.774, 4.714], [7.688, 4.434, 4.725], [4.624, 0.886, 5.324], [6.149, 3.537, 5.344], [1.526, 0.898, 5.356], [3.08, 3.548, 5.363], [4.588, 0.859, 7.211], [3.088, 3.554, 7.258], [6.146, 3.582, 7.247], [1.557, 0.885, 7.275], [3.081, 0.001, 7.768], [0.005, 0.002, 7.886], [4.615, 2.644, 7.881], [7.685, 2.682, 7.9], [4.688, 2.198, 9.718], [7.761, 3.125, 9.728], [8.746, 5.324, 9.771], [5.798, 5.322, 10.142], [3.028, 2.337, 10.55], [6.101, 2.984, 10.558], [3.713, 5.325, 11.064], [4.02, 3.539, 12.279], [7.097, 1.783, 12.284], [6.098, 3.544, 16.121], [6.125, 0.012, 16.126], [3.026, 1.797, 16.122], [4.058, 0.009, 17.334], [7.132, 1.782, 17.395], [4.059, 3.56, 17.369], [5.085, 1.777, 18.64], [8.153, 3.563, 18.618], [2.014, 0.016, 18.648]]}, "structure_relaxed_in_r2scan": {"lattice_angstrom": [[6.153, 0.0, 0.0], [3.077, 5.329, 0.0], [-1.062, 1.909, 35.639]], "species": ["Ca", "Ca", "Ca", "N", "N", "C", "Si", "Si", "Si", "Si", "C", "C", "C", "Si", "Si", "Si", "Si", "C", "C", "C", "C", "Si", "Si", "Si", "Si", "C", "C", "C", "C", "Si", "Si", "Si", "Si", "C", "C", "C", "C", "Si", "Si", "Si", "Si", "C", "C", "C", "C", "Si", "Si", "Si", "Si", "C", "C", "C", "C", "Si", "Si", "Si", "Si", "C", "C", "C", "C", "Si", "Si", "Si", "Si", "C", "C", "C", "C", "Si", "Si", "Si", "Ca", "N", "N", "N", "Ca", "Ca", "Ca", "Ca", "Ca", "N", "N", "N", "Ca", "Ca", "Ca"], "cartesian_positions_angstrom": [[5.042, 1.712, -13.372], [2.056, 3.465, -13.273], [5.112, 5.202, -12.763], [3.128, 1.789, -12.228], [5.916, 0.083, -11.976], [6.431, 3.363, -11.236], [6.331, 1.394, -10.683], [8.12, 4.514, -10.637], [3.228, 1.725, -10.506], [5.122, 4.116, -9.945], [1.75, 0.735, -9.845], [3.292, 3.461, -9.788], [4.737, 0.845, -9.762], [1.57, 0.885, -7.92], [3.087, 3.524, -7.896], [4.652, 0.874, -7.872], [6.063, 3.603, -7.826], [7.652, 2.68, -7.338], [3.113, 5.31, -7.275], [3.095, 0.041, -7.214], [4.589, 2.631, -7.202], [0.012, -0.006, -5.363], [1.523, 2.67, -5.377], [6.16, 5.344, -5.337], [4.606, 2.651, -5.332], [4.628, 0.881, -4.713], [6.147, 3.556, -4.729], [1.538, 0.897, -4.732], [3.067, 3.549, -4.733], [4.615, 0.888, -2.831], [6.153, 3.553, -2.831], [1.538, 0.888, -2.831], [3.077, 3.553, -2.831], [3.077, 1.776, -2.204], [4.615, 4.441, -2.204], [6.153, 1.776, -2.204], [7.692, 4.441, -2.204], [3.077, 1.776, -0.317], [4.615, 4.441, -0.317], [6.153, 1.776, -0.317], [7.692, 4.441, -0.317], [0.0, 0.0, 0.307], [1.538, 2.664, 0.307], [6.153, 5.329, 0.307], [4.615, 2.664, 0.307], [0.0, 0.0, 2.2], [1.538, 2.664, 2.2], [6.153, 5.329, 2.2], [4.615, 2.664, 2.2], [3.077, 1.776, 2.831], [4.615, 4.441, 2.831], [6.153, 1.776, 2.831], [7.692, 4.441, 2.831], [3.074, 1.775, 4.73], [4.617, 4.449, 4.734], [6.153, 1.779, 4.713], [7.69, 4.44, 4.728], [4.627, 0.894, 5.323], [6.151, 3.54, 5.338], [1.523, 0.904, 5.35], [3.079, 3.553, 5.359], [4.598, 0.868, 7.209], [3.091, 3.562, 7.256], [6.149, 3.587, 7.238], [1.556, 0.892, 7.265], [3.082, 0.01, 7.755], [0.009, 0.009, 7.891], [4.621, 2.658, 7.877], [7.688, 2.686, 7.894], [4.685, 2.21, 9.697], [7.758, 3.141, 9.708], [8.752, 5.336, 9.76], [5.824, 5.34, 10.096], [3.028, 2.354, 10.555], [6.101, 2.994, 10.558], [3.73, 5.339, 11.053], [4.116, 3.552, 12.245], [7.192, 1.792, 12.248], [6.121, 3.552, 16.13], [6.132, -0.001, 16.134], [3.052, 1.783, 16.13], [4.077, 0.002, 17.351], [7.151, 1.778, 17.377], [4.073, 3.556, 17.39], [5.11, 1.774, 18.635], [8.167, 3.55, 18.629], [2.022, 0.015, 18.644]]}}], "notes_on_the_results": {"notes": ["at hole barriers under 0.48 eV the Fermi level is inside r²SCAN's own valence band, whose holes may hold the barrier up", "the search could add or remove atoms at the chemical potentials given, as if from a reservoir, and the interface energy includes what that gained; had the two crystals been their only source, with pure elements left over, the same cells would give 2.01 J/m², or less if those elements reacted in turn"]}, "run_times": ["structure search with the learned potential PET-MAD (87 atoms): 424 s on 16 vCPUs (AMD EPYC).", "r²SCAN relaxation in our DFT code (87 atoms): 343 s on 16 vCPUs (Intel Xeon).", "r²SCAN single point in our DFT code (87 atoms): 261 s on 16 vCPUs (Intel Xeon)."]}